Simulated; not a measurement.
{"material": "amorphous SiO₂/largely crystalline HfO₂ with an oxide layer of 75% Ta and 25% Cs", "family": "dipole layers between amorphous silica and largely crystalline hafnia", "design": {"dopant": "Ta", "codopant": "Cs", "share": 25}, "added_cations_1e14_per_cm2": {"Cs": 1.81, "Ta": 5.44}, "method": "Learned potentials made this structure. NEP89 quenched the two films, and PET-MAD relaxed them, and then, with every mass set to 25 u, melted the middle of the stack at 5000 K, held it at 3200 K for 4.5 ps, cooled it to 1400 K in 9 ps and then to 100 K, and relaxed it. r²SCAN at 500 eV (PAW, Γ point, dipole correction) then relaxed it for up to 12 steps, towards 0.12 eV/Å. Atoms tagged 0 stayed where the potentials put them, and those tagged 2 moved as one body. The undoped stacks' and crystalline oxides' values were calculated beforehand in the DFT code, with the same PAW files. A threshold shift is the vacuum step of a blank, which is the same stack with a layer of HfO₂, less this stack's.", "check_against_measurements": "This method missed its check: for six elements, differences between mean shifts were 0.32 V off, where 0.25 was allowed and predicting no change gives 0.44. That supports a large change's direction, and not its size. The other quantities are unchecked. No measured shift was compared for Cs.", "limits": "There is no silicon channel, gate metal or fixed charge, and the layer was put at the interface by hand. The potentials have no explicit long-range electrostatics. PET-MAD's energies favour large dipoles more than r²SCAN's do, so it probably exaggerates differences between layers. The slab's free faces can set its gap. The melt's height is fixed by an assumed volume for each oxide, which the added thickness mostly repeats.", "note": "This is one small glass. Its step scatters from glass to glass by 0.6 to 1.2 V, depending on the layer, so only the mean of many is a prediction. A state's shares are as the DFT code divides it among the atoms, and another division would give other shares.", "zero_of_the_shifts": "The blank only adds HfO₂ to HfO₂, which should shift nothing, yet its vacuum step lies 0.26 ± 0.05 V from that of the stack with no layer, for an unknown cause. So the zero of these shifts is unsure by about that much, and those from the blank were mostly more negative than the measured ones.", "threshold_shift_of_all_cells_V": {"mean": -0.837, "standard_error": 0.093, "cells": 128, "mean_from_the_stack_with_no_layer": -0.572}, "r2SCAN": {"vacuum_step_hafnia_less_silica_eV": -1.529, "slab_gap_eV": 3.077, "highest_filled_state_shares": {"O": 0.9, "Si": 0.05, "Hf": 0.0, "Ta": 0.0, "Cs": 0.05}, "lowest_empty_state_shares": {"O": 0.35, "Si": 0.0, "Hf": 0.03, "Ta": 0.61, "Cs": 0.0}, "threshold_shift_V": 0.253, "largest_force_left_eV_per_angstrom": 0.308, "dopants": {"Cs": {"effective_coordination_number": 6.78, "oxygen_bond_angstrom": 3.304, "share_of_its_oxygens_on_Si": 0.62, "share_of_its_oxygens_on_Hf": 0.19}, "Ta": {"effective_coordination_number": 5.45, "oxygen_bond_angstrom": 1.972, "share_of_its_oxygens_on_Si": 0.32, "share_of_its_oxygens_on_Hf": 0.44}}, "Si_O_Si_bridges": 43, "oxygens_on_one_Si": 10, "O_O_bonds": 0}, "structure_from_the_learned_potentials": {"cell_angstrom": [10.5, 10.5, 30.0], "elements": "O O O O O O Si O Si Si Si O O O O O Si Si Si O O O O O O Si Si Si O O O Si O O O O Si O O O O Si O O O O Si Si O O Si Si O O Si O O O O O Si Si Si Si O O O Si O O O Si O O Hf O O Hf Hf Hf O O O Hf O O O O Hf O O O Hf O O Hf O O O O Hf O Hf O O Hf O O O O O O Hf Hf Hf O Hf Hf O O O Hf Hf O Hf O O O Hf O Hf O O O O O O O O Hf Hf O O Hf O O O O Ta O O Ta O O O Cs Ta O O Ta Ta O O Cs Ta O O O", "tags": "010001100100101110101101100111011110100001101111011100001100000110101010222211121121122122122121222111221222211122111111122211121211212121222211111111111111111111111111", "positions_angstrom": [[2.609, 7.785, 8.255], [8.435, 1.974, 16.244], [5.663, 5.964, 8.472], [4.306, 8.141, 6.306], [8.296, 1.01, 6.143], [7.618, 7.78, 11.966], [8.974, 0.697, 12.206], [8.242, 5.737, 7.467], [5.286, 4.387, 8.405], [0.931, 3.613, 14.259], [10.488, 8.053, 6.42], [6.395, 3.799, 7.396], [3.747, 3.203, 11.69], [2.153, 3.563, 5.686], [5.18, 3.984, 9.895], [1.25, 9.799, 9.376], [2.275, 4.02, 11.638], [8.825, 5.439, 5.98], [1.299, 8.207, 9.089], [3.838, 4.085, 7.743], [4.852, 1.253, 10.178], [2.206, 5.597, 12.088], [0.274, 1.742, 5.976], [8.945, 2.344, 12.162], [5.331, 9.026, 12.524], [6.728, 1.001, 6.473], [0.624, 3.317, 6.221], [8.809, 8.224, 16.27], [7.928, 6.774, 9.689], [9.675, 0.149, 10.832], [6.477, 1.127, 8.101], [5.75, 0.196, 9.268], [1.443, 3.208, 12.773], [6.653, 9.749, 10.212], [9.048, 4.723, 19.05], [6.797, 8.0, 7.49], [0.345, 3.348, 9.37], [1.538, 8.068, 5.902], [9.853, 0.628, 8.171], [2.889, 5.972, 6.231], [6.051, 10.086, 6.049], [1.002, 6.748, 11.898], [0.856, 1.857, 9.751], [4.785, 4.361, 5.326], [8.6, 9.76, 15.806], [1.468, 4.162, 10.227], [5.103, 2.715, 10.838], [0.134, 0.436, 9.564], [9.567, 6.902, 5.682], [9.266, 3.548, 9.909], [6.702, 9.211, 11.803], [8.348, 6.521, 11.233], [9.976, 4.324, 5.651], [4.895, 9.647, 8.371], [7.15, 6.618, 8.284], [6.222, 2.207, 5.489], [0.41, 5.148, 14.334], [1.397, 7.548, 10.549], [7.487, 4.775, 5.217], [0.604, 3.731, 7.775], [3.409, 4.463, 6.209], [5.507, 8.925, 7.052], [6.265, 3.812, 5.776], [8.188, 3.431, 11.215], [1.062, 7.509, 13.343], [0.049, 7.833, 8.072], [2.194, 3.549, 15.321], [2.859, 7.511, 6.671], [9.939, 6.395, 11.577], [9.984, 9.557, 6.071], [7.561, 10.472, 12.426], [9.77, 0.587, 6.564], [8.897, 3.655, 22.769], [1.904, 8.906, 22.776], [7.147, 10.32, 23.254], [3.647, 1.26, 24.783], [1.841, 4.475, 19.139], [3.759, 6.079, 19.439], [3.829, 0.992, 18.948], [5.399, 2.407, 24.357], [0.156, 3.488, 17.27], [0.034, 2.286, 20.777], [3.652, 8.951, 24.734], [1.934, 8.631, 20.638], [1.899, 1.565, 19.372], [1.9, 6.184, 22.966], [7.15, 6.511, 24.778], [0.151, 10.043, 21.125], [7.149, 5.07, 23.252], [1.9, 3.656, 22.771], [10.401, 2.512, 14.771], [5.402, 3.653, 22.77], [3.648, 10.319, 23.257], [1.982, 7.048, 19.176], [8.899, 8.904, 22.772], [5.537, 3.527, 20.694], [0.15, 6.511, 24.78], [5.398, 0.933, 22.968], [7.149, 1.261, 24.778], [1.245, 9.503, 18.919], [0.228, 6.063, 19.558], [7.22, 4.445, 17.282], [8.898, 2.408, 24.354], [3.65, 3.702, 24.728], [3.787, 5.176, 17.34], [1.901, 7.655, 24.358], [1.899, 0.934, 22.968], [0.148, 1.262, 24.781], [3.651, 6.509, 24.779], [5.493, 10.178, 19.117], [3.479, 2.693, 17.637], [3.691, 4.801, 21.069], [0.149, 10.321, 23.256], [3.649, 5.07, 23.252], [8.869, 3.511, 20.712], [7.615, 7.525, 17.125], [8.932, 8.597, 20.673], [7.149, 0.748, 19.528], [7.15, 2.237, 20.895], [3.712, 7.517, 20.925], [5.289, 7.344, 18.917], [5.4, 7.656, 24.354], [1.899, 2.407, 24.356], [0.148, 8.952, 24.732], [5.352, 8.705, 20.566], [1.127, 10.458, 15.256], [0.137, 4.794, 21.135], [8.899, 0.931, 22.966], [1.95, 3.161, 20.689], [5.397, 8.905, 22.769], [7.211, 6.43, 18.782], [7.088, 10.04, 21.159], [5.4, 6.182, 22.964], [3.885, 2.316, 20.616], [7.147, 8.953, 24.728], [3.541, 10.056, 20.821], [7.149, 3.704, 24.73], [2.113, 8.063, 15.791], [0.146, 3.703, 24.727], [0.149, 5.071, 23.253], [8.9, 7.656, 24.357], [8.9, 6.183, 22.966], [10.385, 8.171, 16.833], [0.067, 0.686, 19.372], [5.319, 3.394, 15.608], [8.766, 10.046, 19.237], [7.859, 4.98, 11.646], [5.752, 2.2, 18.632], [0.608, 6.927, 15.152], [0.083, 0.532, 17.301], [9.789, 0.29, 13.526], [2.043, 4.148, 17.114], [1.195, 5.774, 16.698], [3.165, 10.353, 17.367], [9.115, 7.194, 19.162], [5.044, 6.571, 13.985], [1.536, 9.539, 16.893], [7.13, 7.575, 20.553], [6.675, 2.715, 11.307], [9.858, 0.743, 15.372], [8.794, 3.33, 17.434], [8.74, 2.127, 18.926], [7.222, 4.782, 21.146], [3.897, 0.673, 13.973], [5.183, 3.702, 17.323], [5.55, 4.852, 19.148], [9.212, 7.229, 15.0], [0.211, 7.488, 21.012]]}, "structure_after_r2SCAN": {"cell_angstrom": [10.5, 10.5, 30.0], "elements": "O O O O O O Si O Si Si Si O O O O O Si Si Si O O O O O O Si Si Si O O O Si O O O O Si O O O O Si O O O O Si Si O O Si Si O O Si O O O O O Si Si Si Si O O O Si O O O Si O O Hf O O Hf Hf Hf O O O Hf O O O O Hf O O O Hf O O Hf O O O O Hf O Hf O O Hf O O O O O O Hf Hf Hf O Hf Hf O O O Hf Hf O Hf O O O Hf O Hf O O O O O O O O Hf Hf O O Hf O O O O Ta O O Ta O O O Cs Ta O O Ta Ta O O Cs Ta O O O", "tags": "010001100100101110101101100111011110100001101111011100001100000110101010222211121121122122122121222111221222211122111111122211121211212121222211111111111111111111111111", "positions_angstrom": [[2.609, 7.785, 8.255], [8.931, 1.441, 16.435], [5.663, 5.964, 8.472], [4.306, 8.141, 6.306], [8.296, 1.01, 6.143], [7.855, 7.841, 11.926], [9.083, 0.784, 12.186], [8.242, 5.737, 7.467], [5.286, 4.387, 8.405], [1.211, 3.504, 14.252], [10.488, 8.053, 6.42], [6.395, 3.799, 7.396], [3.785, 3.133, 11.664], [2.153, 3.563, 5.686], [5.223, 3.955, 9.888], [1.251, 9.77, 9.398], [2.306, 3.911, 11.605], [8.825, 5.439, 5.98], [1.303, 8.187, 9.09], [3.838, 4.085, 7.743], [4.91, 1.213, 10.197], [2.3, 5.483, 12.048], [0.274, 1.742, 5.976], [8.993, 2.419, 12.184], [5.521, 8.98, 12.484], [6.728, 1.001, 6.473], [0.624, 3.317, 6.221], [9.351, 8.0, 16.204], [7.956, 6.764, 9.68], [9.69, 0.206, 10.797], [6.477, 1.127, 8.101], [5.794, 0.172, 9.267], [1.45, 3.062, 12.718], [6.772, 9.777, 10.191], [9.873, 4.579, 18.514], [6.797, 8.0, 7.49], [0.362, 3.327, 9.353], [1.538, 8.068, 5.902], [9.853, 0.628, 8.171], [2.889, 5.972, 6.231], [6.051, 10.086, 6.049], [1.131, 6.67, 11.872], [0.912, 1.843, 9.704], [4.785, 4.361, 5.326], [9.112, 9.492, 15.614], [1.488, 4.124, 10.214], [5.154, 2.685, 10.826], [0.165, 0.437, 9.539], [9.567, 6.902, 5.682], [9.288, 3.53, 9.889], [6.887, 9.222, 11.776], [8.47, 6.522, 11.204], [9.976, 4.324, 5.651], [4.895, 9.647, 8.371], [7.15, 6.618, 8.284], [6.222, 2.207, 5.489], [0.779, 5.04, 14.332], [1.475, 7.488, 10.525], [7.487, 4.775, 5.217], [0.604, 3.731, 7.775], [3.409, 4.463, 6.209], [5.507, 8.925, 7.052], [6.265, 3.812, 5.776], [8.223, 3.457, 11.205], [1.332, 7.426, 13.299], [0.049, 7.833, 8.072], [2.639, 3.418, 15.049], [2.859, 7.511, 6.671], [10.052, 6.329, 11.578], [9.984, 9.557, 6.071], [7.718, 10.484, 12.462], [9.77, 0.587, 6.564], [9.718, 3.691, 22.386], [2.725, 8.942, 22.393], [7.968, 10.355, 22.871], [4.468, 1.296, 24.4], [2.794, 4.454, 18.881], [4.532, 6.034, 19.102], [4.633, 0.909, 18.601], [6.22, 2.443, 23.974], [1.166, 3.1, 17.342], [0.876, 2.287, 20.502], [4.474, 8.987, 24.351], [2.734, 8.581, 20.278], [2.731, 1.472, 19.107], [2.721, 6.22, 22.583], [7.971, 6.546, 24.396], [0.949, 10.04, 20.779], [7.97, 5.105, 22.87], [2.721, 3.692, 22.389], [10.583, 2.614, 15.07], [6.223, 3.689, 22.387], [4.469, 10.355, 22.875], [2.815, 7.042, 18.774], [9.72, 8.94, 22.39], [6.336, 3.468, 20.302], [0.972, 6.546, 24.398], [6.219, 0.968, 22.586], [7.97, 1.297, 24.396], [1.999, 9.459, 18.584], [1.055, 6.014, 19.042], [8.027, 4.001, 16.802], [9.719, 2.443, 23.971], [4.471, 3.738, 24.345], [4.546, 5.066, 16.952], [2.722, 7.691, 23.976], [2.72, 0.97, 22.585], [0.97, 1.298, 24.398], [4.472, 6.544, 24.396], [6.3, 10.118, 18.701], [4.235, 2.59, 17.261], [4.568, 4.793, 20.736], [0.97, 10.357, 22.874], [4.47, 5.105, 22.87], [9.724, 3.507, 20.286], [8.191, 7.375, 17.091], [9.781, 8.566, 20.328], [7.972, 0.726, 19.089], [7.966, 2.265, 20.477], [4.476, 7.498, 20.606], [6.076, 7.282, 18.709], [6.221, 7.692, 23.972], [2.72, 2.443, 23.974], [0.969, 8.988, 24.349], [6.127, 8.723, 20.225], [1.532, 10.204, 14.935], [0.917, 4.822, 20.699], [9.72, 0.967, 22.583], [2.782, 3.107, 20.37], [6.218, 8.94, 22.387], [7.922, 6.317, 18.809], [7.861, 10.114, 20.773], [6.221, 6.217, 22.581], [4.709, 2.281, 20.261], [7.968, 8.988, 24.346], [4.369, 10.055, 20.435], [7.97, 3.739, 24.348], [2.696, 7.865, 15.64], [0.967, 3.739, 24.345], [0.97, 5.107, 22.871], [9.721, 7.692, 23.974], [9.721, 6.219, 22.584], [10.961, 8.054, 16.691], [0.863, 0.714, 19.081], [5.961, 3.3, 15.181], [9.58, 9.974, 18.888], [7.913, 5.007, 11.625], [6.465, 2.134, 18.282], [1.102, 6.781, 15.126], [0.816, 0.441, 17.028], [10.057, 0.496, 13.424], [2.784, 3.951, 16.892], [1.686, 5.591, 16.704], [3.85, 10.319, 16.949], [9.845, 7.034, 18.972], [5.171, 6.472, 13.748], [2.226, 9.458, 16.609], [7.912, 7.621, 20.369], [6.723, 2.717, 11.304], [10.269, 0.457, 15.292], [9.677, 3.101, 16.967], [9.627, 2.075, 18.667], [8.062, 4.865, 20.663], [4.502, 0.748, 13.864], [5.975, 3.62, 16.902], [6.347, 4.771, 18.724], [9.696, 6.975, 14.982], [1.064, 7.469, 20.587]]}, "run_times": ["melt and quench of 2 cells with the learned potential PET-MAD, 64 runs (168 atoms): 2,110 to 6,771 s each on 4 vCPUs (AMD EPYC, Intel Xeon).", "r²SCAN relaxation, 128 runs (168 atoms): 144 to 1,174 s each on 16 vCPUs (AMD EPYC, Intel Xeon).", "HSE06 single point, 4 runs (168 atoms): 467 to 1,101 s each on 16 vCPUs (AMD EPYC)."]}